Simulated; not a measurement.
{"formula": "BaF2", "space_group": "Fm-3m", "property": "orbital make-up of the electronic states", "method": {"name": "r²SCAN, with Löwdin's projections of the states", "program": "our DFT code", "known_error": "In our tests on 61 crystals, our DFT code and VASP agreed within 0.05 eV on a centre and 1 point on a share nine times in ten, but another choice of orbitals often changes a share by 10 to 60% of itself, and typically moves a centre by 0.1 eV, or by 0.3 for an early metal's d and 0.7 for a metal's p."}, "notes": ["Our DFT code projects the states on free atoms' orbitals, made orthogonal by Löwdin's method, and our own script averages over energy, so counts and shares are approximate.", "A shell's centre is the mean energy of the middle 80% of its filled states, over all its element's atoms, and its marks are the means around their 10% and 90% points. Its count includes its share of the bonds, so a formally empty shell has one too.", "What a shell has below the lowest energy that is counted, as in the 2s bands of N, O and F, is left out, so its count can be short.", "Energies are from the valence-band top, and states are counted down to −12 eV, or −17 for Ba 5p. A shell may have gaps between its marks, so its centre is a mean and needn't be a level. Weight in a distant band can pull a mark far out, and the centre too.", "The shares of the highest filled and the lowest empty state are means over any states that are degenerate with them. Those within 0.3 eV can differ, since a flatter band nearby can outweigh that state.", "The empty d shell of Ba is projected on for the shares, and not for the counts.", "The d shell of Ba is wide enough to take in part of the neighbours' states, so its weight in the filled states can be too high.", "These states are calculated without spin–orbit coupling, which would split Ba 5p.", "The remaining notes are on the crystal's structure and ground state.", "The gap of a halide in r²SCAN is typically 25 to 35% too narrow, by our tests."], "caution": "Some of these results are doubtful; see the notes after them.", "structure": {"cell": {"a": 6.195}, "sites": [["Ba", "4a", 0, 0, 0], ["F", "8c", 0.25, 0.25, 0.25]], "relaxed_in": "r²SCAN", "starting_structure": "a measured one from the Crystallography Open Database"}, "values": {"filled_shells": {"Ba 5p": {"electrons_per_atom": 5.9, "centre_eV": -8.04, "lower_mark_eV": -8.2, "upper_mark_eV": -6.7}, "F 2p": {"electrons_per_atom": 5.8, "centre_eV": -0.58, "lower_mark_eV": -1.2, "upper_mark_eV": -0.1}}, "shares_within_0.3_eV_of_the_valence_band_top_percent": {"F 2p": 95, "Ba 5d": 1, "the rest": 4}, "shares_within_0.3_eV_of_the_conduction_band_bottom_percent": {"F 2p": 1, "the rest": 99}, "shares_of_the_highest_filled_state_percent": {"F 2p": 96, "the rest": 4}, "shares_of_the_lowest_empty_state_percent": {"the rest": 100}}, "ground_state": {"method": "r²SCAN", "program": "our DFT code", "energy_above_hull_meV_per_atom": 0, "magnetic_order": "none"}, "notes_on_the_results": {"notes": ["The highest energy at which Ba 5p holds most of the states is −7.72 eV, and the next band begins 6.20 eV above that.", "The rest of the states lies in shells that aren't named, such as most elements' outer s, or in no orbital, as between the atoms. At the conduction-band bottom it is so large that the named shells are a poor description. Most metals' empty p shells aren't projected on, so their neighbours' counts and shares take in part of that weight."]}, "run_times": {"this_property": ["Our DFT code, r²SCAN single point with density of states, 2 runs (3 atoms, 7×7×7 k-mesh, 16×16×16 k-mesh for the density of states): 3 s each on 4 vCPUs (AMD EPYC).", "Of these, the runs added for the analysis of the shells used 12 vCPU-seconds.", "Of these, the runs added for the analysis of the band edges used 12 vCPU-seconds."]}}